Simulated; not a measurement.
{"formula": "SnMoO2", "space_group": "C2/m", "property": "relaxed structure and formation energy", "method": {"name": "r²SCAN+rVV10", "program": "dft", "known_error": "On layered crystals in our tests, it missed measured formation enthalpies by 0.08 eV per atom and volumes by 1.9% on average. Its competing phases and elements may have used any of our builds. Put on one zero, their energies agreed within 0.13 meV per atom in nine of ten, but about one magnetic run in fifty ended in another state."}, "notes": ["DFT took every step of the relaxation. No distortion of lower symmetry was looked for, except any that an order of spins or orbitals brings, so the crystal may be unstable against one.", "The values with spin–orbit coupling rest on a further run, with no atom moved and the spins started along c. All the others leave it out.", "The hull is built from a list of measured and predicted phases of these elements, in the same method. Most of those were relaxed by a learned potential and then loosely by DFT, which in a few left the potential's cell as it was.", "In our tests the cohesive energies of 22 transition metals missed by 0.4 eV per atom on average, and a compound carries its elements' errors in proportion.", "The states at the Fermi level are averaged over about 0.1 eV.", "The formation energy is relative to grey Sn, bcc Mo and O₂ molecules.", "Our list of phases has no other structure of this formula, so none was compared.", "A non-collinear magnetic order, of which none was calculated, may be lower.", "Without a U, r²SCAN+rVV10 can turn an insulating oxide or halide with moments into a metal.", "r²SCAN+rVV10 can give a metal moments that are too large, or that the real one lacks, and can choose the wrong order."], "caution": "Some of these results are doubtful; see the notes after them.", "structure": {"cell": {"a": 5.156, "b": 3.276, "c": 6.995, "beta": 102.17}, "sites": [["Sn", "2a", 0, 0, 0], ["Mo", "2d", 0, 0.5, 0.5], ["O", "4i", 0.1025, 0, 0.3363]], "relaxed_in": "r²SCAN+rVV10", "before_relaxation": {"source": "a calculated one from the Alexandria database", "space_group": "P3m1", "cell": {"a": 3.317, "c": 6.795}, "sites": [["Sn", "1a", 0, 0, 0], ["Mo", "1b", "1/3", "2/3", 0.4838], ["O", "1a", 0, 0, 0.3203], ["O", "1c", "2/3", "1/3", 0.6283]]}}, "values": {"formation_energy_eV_per_atom": -1.375, "energy_above_hull_meV_per_atom": 242, "cohesive_energy_eV_per_atom": 5.17, "band_gap_eV": 0.0, "states_at_fermi_level_per_eV_per_atom": 0.15, "unenhanced_sommerfeld_coefficient_mJ_per_K2_per_mol_of_atoms": 0.36, "density_g_per_cm3": 7.09, "volume_Å3_per_atom": 14.44, "magnetic_order": "antiferromagnetic", "kind_of_order_is_decided_in_this_method": true, "net_moment_μB_per_formula_unit": 0.0, "formation_energy_with_spin_orbit_eV_per_atom": -1.371, "band_gap_with_spin_orbit_eV": 0.0, "states_at_fermi_level_with_spin_orbit_per_eV_per_atom": 0.15, "dimensions_of_bonding": 3, "is_polar": false, "nearest_neighbours_Å": {"Mo–O": 2.13, "Sn–O": 2.3}, "neighbours": {"Sn": "2 O at 2.30 Å (180° apart) and 4 Sn at 3.05 Å", "Mo": "6 O at 2.13 Å [MoO₆ octahedron, angles 79 to 101°]", "O": "3 Mo at 2.13 Å and 1 Sn at 2.30 Å"}, "shortest_distances_of_other_pairs_Å": {"Mo–Mo": 3.05, "Sn–Mo": 3.86}, "lowest_mixture_of_other_formulas": [{"formula": "MoO2", "space_group": "P2_1/c", "share_of_atoms": 0.75, "formation_energy_eV_per_atom": -2.156, "structure_is_from": "the Materials Project"}, {"formula": "Sn", "share_of_atoms": 0.25}], "energy_above_that_mixture_meV_per_atom": 242}, "notes_on_the_results": {"notes": ["The crystal's relaxation began in space group P3m1 with 4 atoms in the primitive cell, and didn't keep that symmetry.", "Through its 6 O, Mo shares edges with 6 Mo. That count leaves out Sn.", "Started from a learned potential's guess instead, DFT relaxes the crystal into another form, which isn't clearly lower."]}, "run_times": {"relaxation_and_ground_state": ["The learned potential PET-MAD, first guess at the structure, which DFT may not use (4 atoms): 11 s on 4 vCPUs (AMD EPYC).", "r²SCAN+rVV10 single point, 19 runs (spin-polarised): from 4 s (4 atoms, 375 k-points, light settings) to 2.9 min (8 atoms, 2,304 k-points) on 4 vCPUs, summing to 10 min.", "r²SCAN+rVV10 single point, 2 runs (spin-polarised, light settings): 5 s (8 atoms, 250 k-points) and 9 s (16 atoms, 144 k-points) on 16 vCPUs (AMD EPYC).", "r²SCAN+rVV10 single point (16 atoms, 1,152 k-points, spin-polarised): 4 s on one H100 GPU.", "r²SCAN+rVV10 relaxation, 10 runs (spin-polarised): from 14 s (4 atoms, 243 k-points, 5 steps) to 2.8 min (8 atoms, 405 k-points, 11 steps) on 4 vCPUs, summing to 9.4 min.", "r²SCAN+rVV10 relaxation, 6 runs: from 9 s (4 atoms, 4,608 k-points, 6 steps) to 55 s (16 atoms, 192 k-points, spin-polarised, 7 steps) on 16 vCPUs (AMD EPYC), summing to 3.2 min.", "r²SCAN+rVV10 relaxation, 6 runs (spin-polarised): from 4 s (16 atoms, 192 k-points, 4 steps) to 10 s (16 atoms, 160 k-points, 16 steps) on one H100 GPU, summing to 38 s.", "r²SCAN+rVV10 single point, 16 runs: from 4 s (4 atoms, 500 k-points, light settings) to 22 s (16 atoms, 48 k-points, spin-polarised) on 4 vCPUs (Intel Xeon), summing to 2.8 min.", "r²SCAN+rVV10 single point, 12 runs (spin-polarised): from 6 s (8 atoms, 270 k-points, light settings) to 34 s (16 atoms, 420 k-points) on 16 vCPUs (Intel Xeon), summing to 2.4 min.", "r²SCAN+rVV10 relaxation, 10 runs (spin-polarised): from 19 s (8 atoms, 320 k-points, 9 steps) to 95 s (16 atoms, 160 k-points, 16 steps) on 16 vCPUs (Intel Xeon), summing to 8.0 min.", "r²SCAN+rVV10 relaxation (4 atoms, 882 k-points, 6 steps): 15 s on 4 vCPUs (Intel Xeon).", "r²SCAN+rVV10 single point with band energies (8 atoms, 2,304 k-points, bands at 488 k-points, spin-polarised): 54 s on 16 vCPUs (Intel Xeon).", "r²SCAN+rVV10 single point with density of states (8 atoms, 162 k-points, 1,296-point k-mesh for the density of states, spin-polarised): 3 s on one H100 GPU.", "r²SCAN+rVV10+SOC single point with density of states (8 atoms, 162 k-points, 1,296-point k-mesh for the density of states): 11 s on one H100 GPU.", "Together these used 5.4 vCPU-hours and 56 s of an H100."]}}